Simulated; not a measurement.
{"formula": "Sr5P8", "space_group": "C2/m", "property": "point defect", "of": {"defect": "O on P's site", "site": ["P", "4i", 0.2891, 0, 0.7391]}, "method": {"name": "r²SCAN+rVV10 supercell at one k-point, searched from several starting structures in PBEsol, corrected for its size, and set against HSE06's band edges", "program": "VASP 6.6.1, with our DFT code for the band edges and the permittivity, and pydefect 0.10.1 for the correction"}, "notes": ["O₂ is taken as no richer than at 1000 K and 1 bar, and all else is at 0 K.", "Only the nearest neighbours are listed, so longer bonds may be left out.", "The remaining notes are on the crystal's structure and ground state.", "The gap in r²SCAN+rVV10 is typically 20 to 30% too narrow, by our tests."], "values": {"host_band_gap_eV": 1.87, "stable_charges": [1, -1], "transition_levels": [{"charges": "+1/-1", "above_valence_band_eV": 1.2, "below_conduction_band_eV": 0.67}], "formation_energy_with_fermi_level_at_valence_band_top_eV": {"+1": 0.44, "0": 2.11, "-1": 2.85}, "formation_energy_with_fermi_level_in_mid_gap_eV": 1.38, "growth_for_these_energies": {"favours_the_defect": "most", "chemical_potentials_from_elements_at_0_K_eV": {"O": -4.3, "P": -0.29}, "in_equilibrium_with": ["solid Sr₃P₄ from the Materials Project", "solid SrP₃ from the Materials Project", "solid Sr₃(PO₄)₂ from the Materials Project"]}, "capture_of_a_carrier": {"charge_before": 0, "captures": "electron", "zero_phonon_line_eV": 1.13, "relaxation_energy_eV": 0.44, "mean_phonon_energy_meV": 36, "huang_rhys_factor": 12.2, "classical_barrier_to_nonradiative_capture_eV": 0.28, "emission_peak_if_radiative_eV": 0.69, "emission_width_at_300_K_eV": 0.38}}, "structure": {"cell": {"a": 7.219, "b": 12.406, "c": 7.826, "beta": 108.19}, "sites": [["Sr", "2a", 0, 0, 0], ["Sr", "4g", 0, 0.3234, 0], ["Sr", "4h", 0, 0.1651, 0.5], ["P", "4i", 0.2891, 0, 0.7391], ["P", "4i", 0.4481, 0, 0.3393], ["P", "8j", 0.2245, 0.3527, 0.7352]], "relaxed_in": "r²SCAN+rVV10", "starting_structure": "a calculated one, made by putting other elements into a structure from the Materials Project or the Crystallography Open Database and relaxing it with the learned potential PET-OMat"}, "ground_state": {"method": "r²SCAN+rVV10", "program": "our DFT code", "energy_above_hull_meV_per_atom": 5, "magnetic_order": "none"}, "notes_on_the_results": {"notes": ["Charges from +1 to −1 were calculated, in a supercell of 52 atoms whose images lie 11.4 Å apart. There, at one mean-value k-point, away from Γ, VASP relaxed twelve defect structures with PBEsol, and then, with r²SCAN+rVV10, the best at each charge that the defect held. A relaxation stops, often at its first step in the second functional, once it is predicted to gain under 4 meV more in the first or 8 meV in the second, and that gain is counted. One that runs out of steps may have up to 50 meV left. The size correction (after Kumagai and Oba) uses a static permittivity of 14 to 23 by axis. Of three sites it is on the one that is lowest at a charge of +1, by 0.16 and 5.27 eV in PBEsol. Its other charges were started only there, and on another site its levels may differ.", "Aligned by the mean electrostatic potential, HSE06's valence-band top lies 0.32 eV below r²SCAN+rVV10's, and its conduction-band bottom 0.14 eV above r²SCAN+rVV10's, whose gap is 1.41 eV with the supercell's settings. Unless it is said below, a deep level stays put while those edges move, so its depth changes by that edge's shift.", "The level (+1/−1) takes more than one electron at once (negative U), and there the charge 0 lies 0.47 eV higher.", "At a charge of +1, it has 1 P at 1.60 Å, where P had 1 P at 2.17 Å, and lies 0.7 Å off the site. At a charge of −1, it has 5 Sr at 2.39 to 2.71 Å, where P had 1 P at 2.17 Å (of which 1 P is now 3.28 Å away), and lies 0.9 Å off the site.", "These energies put the crystal 5 meV per atom above its competing phases of other formulas, which is within the functional's error, so it is taken as level with them, which narrows the chemical potentials' range or fixes them.", "At a charge of 0 the defect can capture an electron from the conduction-band bottom, which frees 1.13 eV. The atoms then move, by 2.3 amu^½ Å in mass-weighted distance, and give 0.44 eV to phonons, so the emission peaks at 0.69 eV. Of that relaxation, 0.10 eV is the correction for the cell's size, mostly for the ions' polarisation beyond it. The motion and its forces are only those within the cell. By the forces that set off that motion, the phonons' mean energy is 36 meV, and so the Huang–Rhys factor is 12. That makes the band 0.29 eV wide at half its height in the cold, and 0.38 eV at 300 K. The two states' parabolas cross 0.28 eV up, which is the classical barrier to capture without light. Any error in HSE06's gap passes into these energies. This capture is at the level (0/−1), 0.73 eV above the valence-band top and 1.13 eV below the conduction-band bottom. That isn't among the levels above, since the state at a charge of 0 misses being stable by 0.47 eV where it comes nearest. In that state, with one unpaired electron and 63% of the atoms' spin on three P, it has 5 Sr at 2.43 to 2.76 Å, where P had 1 P at 2.17 Å (of which 1 P is now 3.34 Å away), and lies 0.8 Å off the site. Stiff modes rule the phonons' mean energy, so the Huang–Rhys factor is a lower bound. In our tests in GaN, this method's emission peaks were 0.15 to 0.9 eV too low."], "on_the_method": {"known_error": "Twenty donors' levels were 0.15 eV from measured ones on average, but the seven deeper than 0.1 eV were 0.4 off and the worst 1.4; formation energies were 0.5 eV off for Schottky and Frenkel pairs, nearly all in halides, and a like calculation of neutral oxygen vacancies was 0.8 eV off."}}, "run_times": {"this_property": ["Our DFT code, r²SCAN single point, 2 runs (13 atoms): 5 s (30 k-points) and 23 s (120 k-points) on 4 vCPUs (AMD EPYC).", "Our DFT code, r²SCAN single point with band energies, 2 runs (13 atoms, 30 k-points): 6 s (bands at 46 k-points) and 10 s (bands at 78 k-points) on 16 vCPUs (AMD EPYC).", "Our DFT code, r²SCAN single point with band energies, 2 runs (13 atoms, 30 k-points): 13 s (bands at 10 k-points) and 14 s (bands at 30 k-points) on 4 vCPUs (AMD EPYC).", "Our DFT code, HSE06 single point with band energies (13 atoms, 48 k-points, bands at 6 k-points): 2.8 min on 16 vCPUs (AMD EPYC).", "Our DFT code, r²SCAN single point with band energies (13 atoms, 63 k-points, bands at 4 k-points): 12 s on 4 vCPUs (Intel Xeon).", "Our DFT code, r²SCAN DFPT Γ-point phonons, permittivity and Born charges with their ground state (13 atoms, 84 k-points, further k-points of its own for the field's response): 74 s on 16 vCPUs (AMD EPYC).", "pydefect, finite-size charge corrections, 22 runs: 2 to 3 s each on 4 vCPUs (Intel Xeon), summing to 47 s.", "Its runs, timed or not, include those on the perfect crystal, and any on an element, but not those behind its hull of competing phases."]}}